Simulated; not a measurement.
{"formula": "Ba3MgPt2O9", "space_group": "P-3m1", "property": "plasma frequency and Fermi velocity", "method": {"name": "r²SCAN", "program": "The DFT code and BoltzTraP2 26.3.1", "known_error": "In our tests on 28 metals, its plasma frequencies missed the measured ones by 13% in the median and were mostly too high, most of all in the magnets Fe and FeSn, at 1.7 and 2.6 times the measured."}, "notes": ["BoltzTraP2 interpolated the bands from 131 irreducible k-points. The sums over the Fermi surface are at 300 K, without spin–orbit coupling. The plasma frequency is Drude's, unscreened. All electrons are taken to have one mean free path λ, which isn't calculated. Correlations that make electrons heavier are left out.", "These are the figures of the magnetic order that is given, and can change much with that order.", "The remaining notes are on the crystal's structure and ground state.", "Without a U, r²SCAN can turn an insulating oxide or halide with moments into a metal.", "r²SCAN can give a metal moments that are too large, or that the real one lacks, and can choose the wrong order."], "caution": "The crystal's structure or ground state is in some doubt; see the notes after the results.", "structure": {"cell": {"a": 5.725, "c": 7.015}, "sites": [["Ba", "1a", 0, 0, 0], ["Ba", "2d", "1/3", "2/3", 0.334], ["Mg", "1b", 0, 0, 0.5], ["Pt", "2d", "1/3", "2/3", 0.83], ["O", "3e", 0.5, 0, 0], ["O", "6i", 0.1719, 0.8281, 0.6722]], "relaxed_in": "r²SCAN", "starting_structure": "a calculated one from the Alexandria database"}, "values": {"plasma_frequency_eV": 1.34, "rms_fermi_velocity_1e5_m_per_s": 1.42, "resistivity_times_mean_free_path_1e-16_ohm_m2": 41.3, "lowest_plasma_frequency_eV": 1.19, "highest_plasma_frequency_eV": 1.61, "resistivity_times_mean_free_path_along_best_axis_1e-16_ohm_m2": 29.3, "resistivity_times_mean_free_path_along_worst_axis_1e-16_ohm_m2": 52.0, "spin_polarisation_of_current_percent": -100}, "ground_state": {"method": "r²SCAN", "program": "dft", "energy_above_hull_meV_per_atom": 51, "magnetic_order": "ferromagnetic"}, "notes_on_the_results": {"notes": ["The plasma frequency is 1.19 eV in the ab plane and 1.61 along c, with a root mean square of 1.34.", "The resistivity times λ is 52.0 × 10⁻¹⁶ Ω m² in the ab plane and 29.3 along c, with a harmonic mean of 41.3.", "The mean plasma frequency is 0.02 eV for the majority spin and 1.34 eV for the minority spin, which add in squares. In these sums the two spins have 0.00 and 0.46 states per eV and atom. With one relaxation time, the current's spin polarisation is 100%, in favour of the minority spin.", "The remaining notes are on the crystal's structure and ground state.", "The crystal lies 51 meV per atom above another structure of this formula, one built by analogy with a form of Ba₃MgIr₂O₉, in space group P6_3/mmc.", "The Pt ions lie on a symmetry axis and, by a rough count from the net moment, may have their d level partly filled. Uniform strains that split it led to no clearly lower state, but no run started from a Jahn–Teller distortion that alternates from ion to ion. So r²SCAN could have missed a gap that needs such a distortion, or an order of the orbitals or charges.", "The ground state's Fermi level lies about 0.3 eV below a gap of about 0.5 eV, with 2 holes between them for every 15 atoms.", "The moments vanish in a run with spin–orbit coupling, so the magnetic order that is given may exist only without it."]}, "run_times": {"this_property": ["r²SCAN single point with band energies, 3 runs (15 atoms, 576 k-points, spin-polarised): from 20 s (bands at 55 k-points) to 34 s (bands at 131 k-points) on 16 vCPUs (AMD EPYC), summing to 86 s.", "BoltzTraP2, band interpolation and Boltzmann transport, 2 runs (15 atoms, 10 bands): 4 s (55 irreducible k-points) and 4 s (131 irreducible k-points) on 4 vCPUs (Intel Xeon).", "Together these used 23 vCPU-minutes."]}}